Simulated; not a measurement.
{"material": "amorphous SiO₂/largely crystalline HfO₂ with an oxide layer of 75% Na and 25% Ga", "family": "dipole layers between amorphous silica and largely crystalline hafnia", "design": {"dopant": "Ga", "codopant": "Na", "share": 75}, "added_cations_1e14_per_cm2": {"Ga": 1.81, "Na": 5.44}, "method": "Learned potentials made this structure. NEP89 quenched the two films, and PET-MAD relaxed them, and then, with every mass set to 25 u, melted the middle of the stack at 5000 K, held it at 3200 K for 4.5 ps, cooled it to 1400 K in 9 ps and then to 100 K, and relaxed it. r²SCAN at 500 eV (PAW, Γ point, dipole correction) then relaxed it for up to 12 steps, towards 0.12 eV/Å. Atoms tagged 0 stayed where the potentials put them, and those tagged 2 moved as one body. The undoped stacks' and crystalline oxides' values were calculated beforehand in the DFT code, with the same PAW files. A threshold shift is the vacuum step of a blank, which is the same stack with a layer of HfO₂, less this stack's.", "check_against_measurements": "This method missed its check: for six elements, differences between mean shifts were 0.32 V off, where 0.25 was allowed and predicting no change gives 0.44. That supports a large change's direction, and not its size. The other quantities are unchecked. No measured shift was compared for Ga. No measured shift was compared for Na.", "limits": "There is no silicon channel, gate metal or fixed charge, and the layer was put at the interface by hand. The potentials have no explicit long-range electrostatics. PET-MAD's energies favour large dipoles more than r²SCAN's do, so it probably exaggerates differences between layers. The slab's free faces can set its gap. The melt's height is fixed by an assumed volume for each oxide, which the added thickness mostly repeats.", "note": "This is one small glass. Its step scatters from glass to glass by 0.6 to 1.2 V, depending on the layer, so only the mean of many is a prediction. A state's shares are as the DFT code divides it among the atoms, and another division would give other shares.", "zero_of_the_shifts": "The blank only adds HfO₂ to HfO₂, which should shift nothing, yet its vacuum step lies 0.26 ± 0.05 V from that of the stack with no layer, for an unknown cause. So the zero of these shifts is unsure by about that much, and those from the blank were mostly more negative than the measured ones.", "threshold_shift_of_all_cells_V": {"mean": -1.174, "standard_error": 0.081, "cells": 125, "mean_from_the_stack_with_no_layer": -0.91}, "r2SCAN": {"vacuum_step_hafnia_less_silica_eV": -0.188, "slab_gap_eV": 3.952, "highest_filled_state_shares": {"O": 0.94, "Si": 0.05, "Hf": 0.0, "Na": 0.01, "Ga": 0.0}, "lowest_empty_state_shares": {"O": 0.59, "Si": 0.2, "Hf": 0.02, "Na": 0.15, "Ga": 0.04}, "threshold_shift_V": -1.405, "largest_force_left_eV_per_angstrom": 0.339, "dopants": {"Ga": {"effective_coordination_number": 3.9, "oxygen_bond_angstrom": 1.861, "share_of_its_oxygens_on_Si": 0.75, "share_of_its_oxygens_on_Hf": 0.38}, "Na": {"effective_coordination_number": 3.89, "oxygen_bond_angstrom": 2.391, "share_of_its_oxygens_on_Si": 0.65, "share_of_its_oxygens_on_Hf": 0.43}}, "Si_O_Si_bridges": 42, "oxygens_on_one_Si": 12, "O_O_bonds": 0}, "structure_from_the_learned_potentials": {"cell_angstrom": [10.5, 10.5, 28.0], "elements": "O O O Si O O Si O O Si Si Si O O Si Si O Si O Si O Si Si Si O O Si O Si O O O Si Si O O Si O O Si O O Si O O O O O O O O O O Si O Si Si O O Si O O O O O O O O Si O O O O O O O Hf Hf Hf Hf Hf Hf O Hf O Hf O O O O Hf O Hf O O O Hf O O Hf O O O O O O Hf Hf O O O O Hf Hf O O O O O O O O O O Hf O O O O O Hf Hf Hf Hf O Hf O Hf O O O O O Hf Na O Na O Ga O Ga O Na Na O O Na Na", "tags": "10010000100000111011110111110010001010000100001011110011000110000111010121122221211111121222112222112211111121212121211121222121221122221212122111111111111111", "positions_angstrom": [[0.262, 2.819, 10.686], [1.394, 6.51, 7.32], [8.62, 4.161, 5.063], [1.55, 3.257, 15.974], [8.257, 10.079, 8.602], [5.277, 7.773, 5.534], [3.845, 8.242, 6.102], [9.301, 0.424, 6.501], [4.98, 8.431, 10.124], [4.896, 7.31, 8.813], [1.675, 0.043, 8.688], [8.517, 4.153, 8.19], [9.757, 8.275, 7.234], [2.667, 0.768, 7.651], [8.468, 9.965, 10.183], [7.049, 1.891, 10.776], [5.931, 2.109, 11.899], [6.628, 7.547, 6.388], [4.377, 5.97, 9.42], [3.831, 0.503, 13.461], [4.176, 2.428, 9.971], [7.576, 7.696, 11.928], [4.367, 3.67, 6.105], [4.89, 8.47, 11.769], [9.8, 0.153, 10.676], [9.61, 4.676, 12.301], [9.4, 3.735, 11.021], [0.646, 1.126, 12.582], [2.022, 5.938, 5.937], [6.277, 7.185, 7.955], [8.342, 8.445, 10.7], [3.202, 4.806, 5.971], [3.911, 0.792, 6.64], [8.727, 9.536, 7.152], [6.61, 2.46, 9.333], [3.847, 7.892, 7.706], [0.54, 1.146, 11.016], [3.892, 2.138, 5.682], [4.679, 3.568, 7.695], [0.535, 7.675, 8.04], [0.061, 2.708, 6.231], [8.336, 2.585, 11.388], [7.195, 4.681, 5.733], [7.486, 8.92, 6.32], [1.434, 8.998, 8.284], [0.747, 5.16, 5.22], [0.845, 2.723, 14.663], [3.81, 9.864, 5.86], [0.133, 7.013, 9.408], [7.24, 0.297, 10.823], [6.412, 8.735, 12.402], [3.459, 1.963, 12.534], [7.202, 4.192, 7.271], [10.064, 4.243, 5.882], [6.843, 6.362, 11.279], [5.66, 5.657, 12.269], [5.148, 2.332, 8.623], [7.341, 6.294, 5.672], [0.371, 0.977, 8.487], [4.49, 2.754, 11.555], [1.853, 0.452, 10.269], [2.702, 7.331, 5.348], [9.688, 4.899, 7.334], [8.979, 2.593, 8.307], [5.714, 4.137, 5.255], [2.765, 4.295, 15.79], [4.678, 4.358, 11.887], [8.707, 4.597, 9.75], [9.943, 1.676, 7.356], [4.6, 6.939, 12.389], [5.21, 1.019, 7.636], [4.019, 9.707, 12.382], [9.975, 0.816, 22.937], [2.979, 7.101, 18.972], [8.125, 4.333, 17.342], [1.226, 3.209, 20.922], [2.978, 4.626, 21.403], [1.225, 1.964, 22.509], [8.231, 7.208, 22.512], [9.796, 5.645, 17.201], [6.477, 4.628, 21.402], [8.291, 2.947, 18.772], [6.485, 1.837, 19.111], [8.216, 8.187, 18.791], [1.836, 1.93, 16.921], [3.062, 0.347, 17.66], [8.044, 6.862, 17.165], [8.237, 8.458, 20.93], [4.77, 1.578, 17.255], [1.227, 5.737, 21.122], [9.978, 9.873, 21.415], [1.229, 8.458, 20.929], [1.188, 2.965, 18.85], [9.886, 9.558, 19.192], [9.981, 8.505, 22.892], [2.977, 8.507, 22.885], [8.227, 1.962, 22.507], [2.975, 3.259, 22.878], [8.118, 9.512, 17.217], [6.482, 5.63, 17.732], [9.976, 3.258, 22.883], [4.726, 0.488, 21.119], [9.989, 4.294, 19.278], [8.12, 1.518, 17.222], [6.493, 9.624, 19.273], [4.776, 6.792, 17.202], [4.704, 8.204, 18.805], [3.111, 5.643, 17.423], [4.728, 5.741, 21.114], [6.65, 5.196, 13.506], [6.474, 3.258, 22.873], [0.591, 3.988, 17.086], [2.975, 9.875, 21.412], [6.444, 0.388, 17.691], [2.982, 6.064, 22.931], [6.489, 4.349, 19.322], [8.229, 0.485, 21.123], [9.521, 5.7, 15.2], [4.928, 4.294, 17.3], [2.976, 1.789, 19.126], [2.976, 0.818, 22.934], [9.945, 7.061, 18.796], [1.224, 0.486, 21.124], [4.724, 3.215, 20.919], [6.476, 9.876, 21.411], [2.894, 4.371, 19.043], [6.478, 6.065, 22.93], [10.097, 0.047, 15.37], [8.232, 3.209, 20.921], [8.229, 5.738, 21.119], [9.786, 0.208, 17.364], [4.747, 2.954, 18.806], [4.725, 1.964, 22.503], [4.73, 7.211, 22.509], [9.977, 6.063, 22.935], [9.978, 4.624, 21.407], [10.104, 1.742, 18.739], [1.228, 7.21, 22.514], [4.728, 9.603, 17.335], [6.479, 8.507, 22.883], [3.032, 9.604, 19.291], [4.728, 8.463, 20.927], [6.474, 0.818, 22.932], [1.208, 8.148, 18.732], [9.354, 8.234, 15.097], [6.448, 7.078, 19.152], [1.38, 3.578, 12.764], [1.275, 9.72, 17.413], [0.856, 0.863, 14.358], [2.576, 0.25, 14.461], [8.56, 5.531, 13.656], [8.558, 7.346, 13.131], [8.446, 6.797, 9.263], [4.827, 2.927, 15.324], [1.288, 6.622, 17.152], [5.13, 0.835, 14.297], [2.188, 5.823, 9.514], [6.966, 0.312, 13.329]]}, "structure_after_r2SCAN": {"cell_angstrom": [10.5, 10.5, 28.0], "elements": "O O O Si O O Si O O Si Si Si O O Si Si O Si O Si O Si Si Si O O Si O Si O O O Si Si O O Si O O Si O O Si O O O O O O O O O O Si O Si Si O O Si O O O O O O O O Si O O O O O O O Hf Hf Hf Hf Hf Hf O Hf O Hf O O O O Hf O Hf O O O Hf O O Hf O O O O O O Hf Hf O O O O Hf Hf O O O O O O O O O O Hf O O O O O Hf Hf Hf Hf O Hf O Hf O O O O O Hf Na O Na O Ga O Ga O Na Na O O Na Na", "tags": "10010000100000111011110111110010001010000100001011110011000110000111010121122221211111121222112222112211111121212121211121222121221122221212122111111111111111", "positions_angstrom": [[0.262, 2.788, 10.705], [1.394, 6.51, 7.32], [8.62, 4.161, 5.063], [0.718, 3.314, 15.341], [8.257, 10.079, 8.602], [5.277, 7.773, 5.534], [3.845, 8.242, 6.102], [9.301, 0.424, 6.501], [4.852, 8.468, 10.084], [4.896, 7.31, 8.813], [1.675, 0.043, 8.688], [8.517, 4.153, 8.19], [9.757, 8.275, 7.234], [2.667, 0.768, 7.651], [8.415, 10.0, 10.19], [7.007, 1.91, 10.824], [5.906, 2.189, 11.948], [6.628, 7.547, 6.388], [4.412, 5.96, 9.441], [3.661, 0.342, 13.556], [4.157, 2.297, 9.972], [7.388, 7.712, 11.838], [4.367, 3.67, 6.105], [4.72, 8.462, 11.733], [9.77, 0.162, 10.675], [9.566, 4.76, 12.148], [9.39, 3.706, 10.976], [0.934, 0.889, 12.452], [2.022, 5.938, 5.937], [6.277, 7.185, 7.955], [8.226, 8.477, 10.667], [3.202, 4.806, 5.971], [3.911, 0.792, 6.64], [8.727, 9.536, 7.152], [6.584, 2.498, 9.369], [3.847, 7.892, 7.706], [0.56, 1.114, 10.963], [3.892, 2.138, 5.682], [4.679, 3.568, 7.695], [0.535, 7.675, 8.04], [0.061, 2.708, 6.231], [8.329, 2.576, 11.384], [7.195, 4.681, 5.733], [7.486, 8.92, 6.32], [1.434, 8.998, 8.284], [0.747, 5.16, 5.22], [-0.073, 2.752, 14.077], [3.81, 9.864, 5.86], [0.153, 7.026, 9.419], [7.178, 0.32, 10.814], [6.227, 8.72, 12.357], [3.52, 1.86, 12.675], [7.202, 4.192, 7.271], [10.064, 4.243, 5.882], [6.643, 6.417, 11.105], [5.416, 5.637, 12.008], [5.148, 2.332, 8.623], [7.341, 6.294, 5.672], [0.371, 0.977, 8.487], [4.413, 2.665, 11.559], [1.886, 0.444, 10.228], [2.702, 7.331, 5.348], [9.688, 4.899, 7.334], [8.979, 2.593, 8.307], [5.714, 4.137, 5.255], [1.953, 4.291, 14.983], [4.393, 4.304, 11.765], [8.676, 4.587, 9.732], [9.943, 1.676, 7.356], [4.377, 6.91, 12.245], [5.21, 1.019, 7.636], [3.783, 9.613, 12.421], [9.098, 0.693, 22.247], [2.145, 6.958, 18.366], [7.266, 4.201, 16.664], [0.349, 3.086, 20.231], [2.101, 4.504, 20.712], [0.349, 1.841, 21.819], [7.354, 7.086, 21.822], [8.972, 5.521, 16.845], [5.601, 4.505, 20.712], [7.392, 2.79, 18.051], [5.625, 1.7, 18.289], [7.334, 8.124, 18.102], [0.958, 1.866, 16.163], [2.221, 0.224, 16.863], [7.241, 6.705, 16.6], [7.36, 8.335, 20.24], [3.842, 1.519, 16.572], [0.35, 5.614, 20.432], [9.101, 9.75, 20.725], [0.352, 8.336, 20.239], [0.389, 2.787, 18.219], [9.024, 9.501, 18.501], [9.104, 8.382, 22.202], [2.1, 8.384, 22.195], [7.35, 1.839, 21.817], [2.098, 3.136, 22.187], [7.286, 9.402, 16.477], [5.621, 5.528, 17.084], [9.099, 3.135, 22.192], [3.849, 0.366, 20.428], [9.083, 4.196, 18.596], [7.276, 1.409, 16.409], [5.615, 9.518, 18.496], [3.901, 6.691, 16.546], [3.861, 8.113, 18.123], [2.234, 5.564, 16.832], [3.852, 5.618, 20.424], [6.396, 5.11, 13.217], [5.598, 3.135, 22.183], [0.055, 4.071, 16.626], [2.098, 9.752, 20.721], [5.531, 0.281, 16.759], [2.105, 5.941, 22.24], [5.618, 4.212, 18.634], [7.352, 0.362, 20.433], [9.167, 5.49, 14.874], [4.028, 4.211, 16.66], [2.082, 1.639, 18.413], [2.1, 0.696, 22.243], [9.126, 7.02, 18.255], [0.348, 0.364, 20.434], [3.847, 3.092, 20.229], [5.6, 9.753, 20.72], [2.065, 4.24, 18.435], [5.602, 5.942, 22.24], [9.424, 0.017, 14.694], [7.356, 3.086, 20.231], [7.352, 5.615, 20.428], [8.919, 0.096, 16.683], [3.881, 2.828, 18.135], [3.848, 1.841, 21.813], [3.853, 7.088, 21.818], [9.101, 5.94, 22.244], [9.102, 4.501, 20.717], [9.237, 1.67, 17.988], [0.352, 7.087, 21.823], [3.836, 9.468, 16.618], [5.603, 8.384, 22.192], [2.144, 9.477, 18.568], [3.851, 8.34, 20.236], [5.598, 0.695, 22.241], [0.401, 8.097, 18.085], [9.957, 7.881, 14.647], [5.581, 6.963, 18.493], [1.3, 3.957, 12.73], [0.406, 9.61, 16.674], [0.43, 0.896, 14.163], [2.307, 0.271, 14.525], [8.26, 5.44, 13.363], [8.393, 7.274, 12.975], [8.482, 6.789, 9.324], [4.114, 3.023, 14.783], [0.478, 6.69, 16.512], [5.0, 0.452, 14.464], [2.21, 5.947, 9.608], [7.192, 0.243, 13.836]]}, "run_times": ["melt and quench of 2 cells with the learned potential PET-MAD, 64 runs (158 atoms): 2,685 to 6,241 s each on 4 vCPUs (AMD EPYC, Intel Xeon).", "r²SCAN relaxation, 125 runs (158 atoms): 138 to 780 s each on 16 vCPUs (AMD EPYC, Intel Xeon).", "HSE06 single point, 4 runs (158 atoms): 514 to 1,085 s each on 16 vCPUs (AMD EPYC, Intel Xeon)."]}